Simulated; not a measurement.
{"formula": "AgPdF4", "space_group": "P2_1/c", "property": "orbital make-up of the electronic states", "method": {"name": "r²SCAN, with Löwdin's projections of the states", "program": "our DFT code", "known_error": "In our tests on 61 crystals, our DFT code and VASP agreed within 0.05 eV on a centre and 1 point on a share nine times in ten, but another choice of orbitals often changes a share by 10 to 60% of itself, and typically moves a centre by 0.1 eV, or by 0.3 for an early metal's d and 0.7 for a metal's p."}, "notes": ["Our DFT code projects the states on free atoms' orbitals, made orthogonal by Löwdin's method, and our own script averages over energy, so counts and shares are approximate.", "A shell's centre is the mean energy of the middle 80% of its filled states, over all its element's atoms, and its marks are the means around their 10% and 90% points. Its count includes its share of the bonds, so a formally empty shell has one too.", "What a shell has below the lowest energy that is counted, as in the 2s bands of N, O and F, is left out, so its count can be short.", "Energies are from the valence-band top, and states are counted down to −12 eV. A shell may have gaps between its marks, so its centre is a mean and needn't be a level. Weight in a distant band can pull a mark far out, and the centre too.", "The shares of the highest filled and the lowest empty state are means over any states that are degenerate with them. Those within 0.3 eV can differ, since a flatter band nearby can outweigh that state.", "The rest of the states lies in shells that aren't named, such as most elements' outer s, or in no orbital, as between the atoms. Most metals' empty p shells aren't projected on, so their neighbours' counts and shares take in part of that weight.", "The remaining notes are on the crystal's structure and ground state.", "r²SCAN can choose the wrong magnetic order, or give one to a crystal that really has none."], "caution": "The crystal's structure or ground state is in some doubt; see the notes after the results.", "structure": {"cell": {"a": 5.603, "b": 5.317, "c": 5.481, "beta": 97.32}, "sites": [["Ag", "2a", 0, 0, 0], ["Pd", "2d", 0.5, 0, 0.5], ["F", "4e", 0.1868, 0.1507, 0.3917], ["F", "4e", 0.3689, 0.8068, 0.8085]], "relaxed_in": "r²SCAN", "starting_structure": "a calculated one from the Alexandria database"}, "values": {"filled_shells": {"Ag 4d": {"electrons_per_atom": 9.8, "centre_eV": -1.38, "lower_mark_eV": -3.1, "upper_mark_eV": -0.6}, "Pd 4d": {"electrons_per_atom": 8.0, "centre_eV": -3.24, "lower_mark_eV": -6.6, "upper_mark_eV": -1.1}, "F 2p": {"electrons_per_atom": 5.6, "centre_eV": -4.63, "lower_mark_eV": -6.5, "upper_mark_eV": -2.1}}, "shares_within_0.3_eV_of_the_valence_band_top_percent": {"Ag 4d": 63, "F 2p": 26, "Pd 4d": 9, "the rest": 2}, "shares_within_0.3_eV_of_the_conduction_band_bottom_percent": {"Pd 4d": 55, "F 2p": 31, "Ag 4d": 8, "the rest": 6}, "shares_of_the_highest_filled_state_percent": {"Ag 4d": 54, "F 2p": 30, "Pd 4d": 14, "the rest": 2}, "shares_of_the_lowest_empty_state_percent": {"Pd 4d": 59, "F 2p": 29, "Ag 4d": 4, "the rest": 9}}, "ground_state": {"method": "r²SCAN", "program": "our DFT code", "energy_above_hull_meV_per_atom": 11, "magnetic_order": "antiferromagnetic"}, "notes_on_the_results": {"notes": ["The remaining notes are on the crystal's structure and ground state.", "The crystal's relaxation moved far from the starting structure.", "Started from a learned potential's guess instead, DFT relaxes the crystal into another form, with space group P2_1/c and 13.39 Å³ per atom, which is 6 meV per atom lower, and which the energy above the hull doesn't count.", "Without a U, the gap in r²SCAN of a compound with moments on an open d shell can be several times too narrow."]}, "run_times": {"this_property": ["Our DFT code, r²SCAN single point with density of states (24 atoms, 108 k-points, 550-point k-mesh for the density of states, spin-polarised): 80 s on 16 vCPUs (AMD EPYC)."]}}